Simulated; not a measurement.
{"subject": "Diffusion of In along the coincidence interface of Mo(110) with β-Si3N4(0001)", "series": ["Solutes and the host's own atoms diffusing along the coincidence interface of Mo(110) with β-Si3N4(0001), in which the moving element changes", "Diffusion of In along interfaces of Mo (bcc), in which the liner or cap changes"], "method": "Plane-wave PAW r²SCAN, at a cutoff of 510 eV, with no spin–orbit coupling, zero-point energy, tunnelling or entropy. The periodic cell has 202 sites and one defect, 7.7 Å from its images. Its size is fixed, as are the atoms at its second interface, 13.0 Å away through the Mo and 12.1 Å on the other side. The perfect crystal's cell has 128 sites, and meshes that are about as dense. A learned potential proposed the defect's forms and the hops between them, some of several atoms at once, from 4.5 Å into the Mo, where heights are negative, to 1.0 Å beyond the interface. The guest wasn't tried on the sites of the Si3N4 or inside that, where it may lie lower. An optimiser of ours then relaxed on r²SCAN's forces the forms that might be lowest, and the forms and saddles of the lowest routes, aiming at 0.03 eV/Å, on 3 k-points and with a Gaussian smearing of 0.25 eV. Those runs had no spin. It passed by those of the host's hops that the potential, corrected by the case's DFT results, put about 0.3 eV or more under their route's top. Hops in which atoms pass from site to site in a ring round the cell were left out. Each relaxed hop was traced from end to end, in steps that move no atom by more than about 1 Å, so a short one may have no points but its ends and its top. No frequencies were calculated. Each energy is a single point on 24 k-points, with a search for lower electronic states, extrapolated from a smearing of 0.15 eV. There the program solves a few k-points and interpolates to the rest, and the search's trials take a coarser mesh. The other methods are such single points on r²SCAN's deciding structures, on 24 k-points, scaled to their own volume of Mo: PBEsol (480 eV, lengths × 0.9932) and RPBE (480 eV, lengths × 1.008). Lengths, charges and moments are r²SCAN's. A route is a chain of hops that carries In on without end, at least partly along the named direction, and its migration barrier is its highest point over that defect's lowest form. A guest and its vacancy or extra atom travel together, within about half the cell's width, so routes on which they part are left out. Each activation energy counts from the lowest state in its own cell, so where the interface binds the mover it can have a higher one than the crystal and still carry more. An activation energy adds the cost of forming that defect from the lowest state of In in the same cell, with the host's atoms taken from or given to the perfect crystal.", "known_errors": "In random cases without a gap, a second search, twice as hard and on another potential, changed the easiest direction's value by 0.03 eV on average (2% of the mean value), and by over 0.1 eV in 4 of 32, and the other direction's by 0.02 eV on average (1% of the mean value), and by over 0.1 eV in 3 of 32. In tests, mostly of metals' grain boundaries, a new search in a cell of about twice the area changed the easiest direction's value by 0.15 eV on average (8% of the mean value), and by over 0.1 eV in 7 of 12, and the other direction's by 0.13 eV on average (6% of the mean value), and by over 0.1 eV in 3 of 11. One ordered boundary or interface at 0 K isn't a real one, which is more disordered and has many routes.", "lab_check": "This sort missed its lab check, of activation energies along wires' interfaces. Differences between liners or caps were off by 0.39 eV, or 128% of their measured size. Real liners and caps are often amorphous, and ours are crystals.", "clean_interface": {"method": "r²SCAN", "surface_cells_of_wire_and_partner": [15, 2], "angle_between_their_shortest_lattice_vectors_deg": 19.5, "wire_strain_percent": 0, "partner_principal_strains_percent": [3.6, 1.5], "wire_thickness_A": 13.0, "partner_thickness_A": 12.1, "wire_atoms_in_a_full_layer": 15, "wire_atoms_added_at_the_interface": 0, "wires_outer_layers": [{"atoms": 15, "spacing_from_the_partners_first_layer_A": 1.93}], "pairs_across_the_interface": {"Mo-N": {"shortest_A": 2.11, "within_2.7_A": {"pairs_per_nm2": 15.2, "mean_A": 2.3}}, "Mo-Si": {"shortest_A": 2.39, "within_3.18_A": {"pairs_per_nm2": 18.0, "mean_A": 2.68}}}, "work_of_parting_one_layer_within_the_wire_J_m2": 5.85, "found_by": "learned potentials' searches over translations and the number of the wire's atoms, with the lowest forms relaxed in r²SCAN. The orientation and termination were chosen, and the interface was kept sharp."}, "doubts": ["Some of these results are doubtful; see the notes after them."], "in_the_perfect_crystal": [{"defect": "In on a site", "searched": {"PET-MAD": {"starts": 5, "forms": 1}, "r²SCAN": {"forms": 1}}, "forms": [{"form": "A", "In": {"neighbours_A": {"Mo": [2.8, 2.8, 2.81, 2.81, 2.81, 2.81, 2.81, 2.81, 3.13, 3.13, 3.13, 3.13, 3.13, 3.13]}, "next_atom_beyond_those_A": 4.47, "Voronoi_volume_A3": 16.6, "from_the_nearest_Mo_site_A": 0.0, "Bader_charge_e": -0.07}, "over_the_lowest_form_eV": {"r²SCAN": 0.0}}], "lowest_form_over_the_lowest_state_of_In_here_eV": {"r²SCAN": 0.0, "PBEsol": 0.0, "RPBE": 0.0}}, {"defect": "In in place of Mo, with one Mo vacancy", "searched": {"PET-MAD": {"starts": 25, "forms": 6, "paths": 13}, "r²SCAN": {"forms": 2, "paths": 2}}, "forms": [{"form": "A", "In": {"neighbours_A": {"Mo": [2.76, 2.76, 2.76, 2.87, 2.87, 2.87, 2.99, 3.0, 3.0, 3.02, 3.29, 3.29, 3.29]}, "next_atom_beyond_those_A": 4.21, "Voronoi_volume_A3": 18.7, "from_the_nearest_Mo_site_A": 0.28, "Bader_charge_e": -0.05}, "emptiest_Mo_site_before_it_was_emptied": {"neighbours_A": {"Mo": [2.73, 2.73, 2.73, 2.73, 2.73, 2.73, 2.73, 2.73, 3.15, 3.15, 3.15, 3.15, 3.15, 3.15]}, "next_atom_beyond_those_A": 4.46, "Voronoi_volume_A3": 15.6}, "nearest_atom_to_that_site_now_A": 2.45, "In_to_that_A": 2.45, "over_the_lowest_form_eV": {"r²SCAN": 0.0}}, {"form": "B", "In": {"neighbours_A": {"Mo": [2.8, 2.81, 2.81, 2.81, 2.81, 2.81, 2.82, 2.82, 3.12, 3.12, 3.12, 3.12, 3.15, 3.15]}, "next_atom_beyond_those_A": 4.45, "Voronoi_volume_A3": 16.6, "from_the_nearest_Mo_site_A": 0.02, "Bader_charge_e": -0.06}, "emptiest_Mo_site_before_it_was_emptied": {"neighbours_A": {"Mo": [2.73, 2.73, 2.73, 2.73, 2.73, 2.73, 2.73, 2.73, 3.15, 3.15, 3.15, 3.15, 3.15, 3.15]}, "next_atom_beyond_those_A": 4.46, "Voronoi_volume_A3": 15.6}, "nearest_atom_to_that_site_now_A": 2.68, "In_to_that_A": 4.44, "over_the_lowest_form_eV": {"r²SCAN": 0.57}}], "lowest_form_over_the_lowest_state_of_In_here_eV": {"r²SCAN": 2.49, "PBEsol": 2.42, "RPBE": 2.21}, "main_hops": [{"hop": 1, "between_forms": ["A", "A"], "atoms_that_move_A": [["In", 2.17]], "In_at_the_top": {"neighbours_A": {"Mo": [2.73, 2.73, 2.73, 2.73, 2.73, 2.73]}, "next_atom_beyond_those_A": 3.4, "Voronoi_volume_A3": 20.2, "Bader_charge_e": 0.03}, "top_over_its_two_ends_eV": {"r²SCAN": [0.55, 0.55]}, "top_over_the_lowest_form_eV": {"r²SCAN": 0.55}}, {"hop": 2, "between_forms": ["A", "B"], "atoms_that_move_A": [["Mo", 2.67]], "Mo_at_the_top": {"neighbours_A": {"Mo": [2.64, 2.66, 2.66, 2.7, 2.7, 2.76, 3.2, 3.2], "In": [3.07]}, "next_atom_beyond_those_A": 3.59, "Voronoi_volume_A3": 19.1, "Bader_charge_e": 0.11}, "top_over_its_two_ends_eV": {"r²SCAN": [1.62, 1.05]}, "top_over_the_lowest_form_eV": {"r²SCAN": 1.62}}], "lowest_route_in_any_direction": {"hops_in_a_repeat": 7, "repeat_A": 2.74, "highest_hop": 2, "migration_barrier_eV": {"r²SCAN": 1.62, "PBEsol": 1.53, "RPBE": 1.46}}}, {"defect": "In as an interstitial, or on a site beside an interstitial Mo atom", "not_calculated": "The learned potential put this defect's forms, and any routes that it found, over 1 eV above another's."}], "at_the_interface": [{"defect": "In on a site", "searched": {"PET-MAD": {"starts": 46, "forms": 30}, "r²SCAN": {"forms": 1}}, "forms": [{"form": "A", "In": {"height_A": -0.81, "neighbours_A": {"Mo": [2.73, 2.79, 2.83, 2.86, 2.92, 2.92, 3.14, 3.17, 3.23, 3.3], "N": [2.84, 3.29, 3.32], "Si": [3.15]}, "next_atom_beyond_those_A": 3.56, "Voronoi_volume_A3": 18.5, "from_the_nearest_Mo_site_A": 0.18, "Bader_charge_e": 0.18}, "over_the_lowest_form_eV": {"r²SCAN": 0.0}}], "lowest_form_over_the_lowest_state_of_In_here_eV": {"r²SCAN": 0.0, "PBEsol": 0.0, "RPBE": 0.0}}, {"defect": "In in place of Mo, with one Mo vacancy", "searched": {"PET-MAD": {"starts": 330, "forms": 319, "paths": 562}, "r²SCAN": {"forms": 40, "paths": 14, "further_tops_looked_at": 7}}, "forms": [{"form": "A", "In": {"height_A": -0.82, "neighbours_A": {"Mo": [2.81, 2.83, 2.93, 3.0, 3.01, 3.04, 3.06, 3.41, 3.44], "N": [2.88, 3.18, 3.33], "Si": [3.19, 3.44]}, "next_atom_beyond_those_A": 3.62, "Voronoi_volume_A3": 20.3, "from_the_nearest_Mo_site_A": 0.52, "Bader_charge_e": 0.29}, "emptiest_Mo_site_before_it_was_emptied": {"height_A": -1.04, "neighbours_A": {"N": [2.29], "Mo": [2.62, 2.62, 2.7, 2.71, 2.8, 2.94, 2.98, 3.04], "Si": [2.67, 2.74]}, "next_atom_beyond_those_A": 3.2, "Voronoi_volume_A3": 15.0}, "nearest_atom_to_that_site_now_A": 2.13, "In_to_that_A": 2.13, "over_the_lowest_form_eV": {"r²SCAN": 0.0}}, {"form": "B", "In": {"height_A": -0.9, "neighbours_A": {"N": [2.65, 3.38], "Mo": [2.8, 2.8, 2.83, 2.83, 2.83, 2.86, 3.12, 3.19, 3.24], "Si": [2.9]}, "next_atom_beyond_those_A": 3.46, "Voronoi_volume_A3": 18.0, "from_the_nearest_Mo_site_A": 0.17, "Bader_charge_e": 0.09}, "emptiest_Mo_site_before_it_was_emptied": {"height_A": -1.17, "neighbours_A": {"Si": [2.48], "Mo": [2.54, 2.62, 2.65, 2.7, 2.71, 2.79, 3.01, 3.04, 3.06], "N": [3.11]}, "next_atom_beyond_those_A": 3.2, "Voronoi_volume_A3": 15.3}, "nearest_atom_to_that_site_now_A": 2.45, "In_to_that_A": 3.14, "over_the_lowest_form_eV": {"r²SCAN": 1.5}}, {"form": "C", "In": {"height_A": -1.03, "neighbours_A": {"Si": [2.54], "Mo": [2.72, 2.73, 2.8, 2.83, 2.87, 2.87, 3.03, 3.12], "N": [3.0, 3.22]}, "next_atom_beyond_those_A": 3.32, "Voronoi_volume_A3": 17.7, "from_the_nearest_Mo_site_A": 0.17, "Bader_charge_e": -0.14}, "emptiest_Mo_site_before_it_was_emptied": {"height_A": -0.91, "neighbours_A": {"N": [2.32], "Mo": [2.66, 2.7, 2.71, 2.71, 2.72, 2.83, 3.06], "Si": [2.79]}, "next_atom_beyond_those_A": 3.14, "Voronoi_volume_A3": 15.6}, "nearest_atom_to_that_site_now_A": 2.56, "In_to_that_A": 2.96, "over_the_lowest_form_eV": {"r²SCAN": 1.65}}, {"form": "D", "In": {"height_A": -0.99, "neighbours_A": {"N": [2.48], "Si": [2.55], "Mo": [2.67, 2.76, 2.76, 2.85, 2.85, 2.86, 3.06, 3.09, 3.16]}, "next_atom_beyond_those_A": 3.59, "Voronoi_volume_A3": 17.3, "from_the_nearest_Mo_site_A": 0.13, "Bader_charge_e": 0.11}, "emptiest_Mo_site_before_it_was_emptied": {"height_A": -1.13, "neighbours_A": {"N": [2.26], "Mo": [2.58, 2.64, 2.7, 2.71, 2.83, 2.86, 3.01], "Si": [2.76, 2.77, 2.87]}, "next_atom_beyond_those_A": 3.08, "Voronoi_volume_A3": 14.6}, "nearest_atom_to_that_site_now_A": 2.23, "In_to_that_A": 3.24, "over_the_lowest_form_eV": {"r²SCAN": 1.7}}, {"form": "E", "In": {"height_A": -0.98, "neighbours_A": {"N": [2.23], "Si": [2.57], "Mo": [2.72, 2.82, 2.82, 2.89, 2.94]}, "next_atom_beyond_those_A": 3.0, "Voronoi_volume_A3": 18.1, "from_the_nearest_Mo_site_A": 0.26, "Bader_charge_e": 0.36}, "emptiest_Mo_site_before_it_was_emptied": {"height_A": -0.91, "neighbours_A": {"N": [2.32], "Mo": [2.66, 2.7, 2.71, 2.71, 2.72, 2.83, 3.06], "Si": [2.79]}, "next_atom_beyond_those_A": 3.14, "Voronoi_volume_A3": 15.6}, "nearest_atom_to_that_site_now_A": 2.43, "In_to_that_A": 2.43, "over_the_lowest_form_eV": {"r²SCAN": 2.01}}], "lowest_form_over_the_lowest_state_of_In_here_eV": {"r²SCAN": 0.82, "PBEsol": 0.9, "RPBE": 0.65}, "main_hops": [{"hop": 1, "between_forms": ["B", "C"], "atoms_that_move_A": [["In", 3.04]], "In_at_the_top": {"height_A": -0.56, "neighbours_A": {"N": [2.15], "Mo": [2.57, 2.62, 2.72]}, "next_atom_beyond_those_A": 3.0, "Voronoi_volume_A3": 20.9, "Bader_charge_e": 0.44}, "top_over_its_two_ends_eV": {"r²SCAN": [1.75, 1.61]}, "top_over_the_lowest_form_eV": {"r²SCAN": 3.25}}, {"hop": 2, "between_forms": ["E", "D"], "atoms_that_move_A": [["Mo", 2.81]], "Mo_at_the_top": {"height_A": -1.04, "neighbours_A": {"N": [2.33, 2.82], "Si": [2.52, 2.75], "Mo": [2.57, 2.67, 2.69], "In": [2.79]}, "next_atom_beyond_those_A": 3.12, "Voronoi_volume_A3": 17.7, "Bader_charge_e": 0.34}, "top_over_its_two_ends_eV": {"r²SCAN": [1.48, 1.8]}, "top_over_the_lowest_form_eV": {"r²SCAN": 3.5}}], "lowest_route_along_[-111]": {"hops_in_a_repeat": 22, "repeat_A": {"[-111]": 13.64, "[1-12]": 7.72}, "highest_hop": 2, "migration_barrier_eV": {"r²SCAN": 3.5, "PBEsol": 3.44, "RPBE": 3.37}}, "lowest_route_along_[1-12]": {"hops_in_a_repeat": 22, "repeat_A": {"[-111]": 13.64, "[1-12]": 7.72}, "highest_hop": 2, "migration_barrier_eV": {"r²SCAN": 3.5, "PBEsol": 3.44, "RPBE": 3.37}}}, {"defect": "In as an interstitial, or on a site beside an interstitial Mo atom", "searched": {"PET-MAD": {"starts": 313, "forms": 127, "paths": 652}, "r²SCAN": {"forms": 13, "paths": 12, "further_tops_looked_at": 14}}, "forms": [{"form": "A", "In": {"height_A": -0.82, "neighbours_A": {"Mo": [2.75, 2.76, 2.8, 2.81, 2.93, 2.96, 3.08, 3.19, 3.2, 3.37], "N": [2.85, 3.31, 3.34], "Si": [3.27]}, "next_atom_beyond_those_A": 3.61, "Voronoi_volume_A3": 18.6, "from_the_nearest_Mo_site_A": 0.21, "Bader_charge_e": 0.14}, "Mo_atom_farthest_off_a_site": {"height_A": 0.83, "neighbours_A": {"N": [2.24, 2.25, 2.33], "Mo": [2.45, 2.5], "Si": [2.68, 2.73]}, "next_atom_beyond_those_A": 2.85, "Voronoi_volume_A3": 14.2, "from_the_nearest_Mo_site_A": 2.32}, "In_to_that_A": 4.84, "host_atoms_well_off_their_sites": 1, "over_the_lowest_form_eV": {"r²SCAN": 0.0}}, {"form": "B", "In": {"height_A": 1.22, "neighbours_A": {"N": [2.52, 2.63, 2.63, 2.65, 2.71, 2.75], "Mo": [2.79, 2.85, 2.91], "Si": [2.82, 2.87, 2.87, 2.98, 2.99, 3.12]}, "next_atom_beyond_those_A": 3.48, "Voronoi_volume_A3": 16.0, "from_the_nearest_Mo_site_A": 2.68, "Bader_charge_e": 0.87}, "over_the_lowest_form_eV": {"r²SCAN": 1.63}}, {"form": "C", "In": {"height_A": -1.1, "neighbours_A": {"Si": [2.51], "Mo": [2.72, 2.74, 2.78, 2.79, 2.85, 2.9, 2.93, 3.06, 3.15, 3.23], "N": [2.94]}, "next_atom_beyond_those_A": 3.65, "Voronoi_volume_A3": 17.3, "from_the_nearest_Mo_site_A": 0.18, "Bader_charge_e": -0.08}, "Mo_atom_farthest_off_a_site": {"height_A": 0.47, "neighbours_A": {"N": [2.13, 2.23, 2.24], "Mo": [2.35, 2.42], "Si": [2.43, 2.65]}, "next_atom_beyond_those_A": 2.74, "Voronoi_volume_A3": 12.3, "from_the_nearest_Mo_site_A": 1.8}, "In_to_that_A": 4.43, "host_atoms_well_off_their_sites": 1, "over_the_lowest_form_eV": {"r²SCAN": 3.12}}, {"form": "D", "In": {"height_A": 0.46, "neighbours_A": {"N": [2.08, 2.35, 2.75], "Mo": [2.54, 2.56, 2.6], "Si": [2.65, 2.75]}, "next_atom_beyond_those_A": 2.96, "Voronoi_volume_A3": 14.0, "from_the_nearest_Mo_site_A": 2.07, "Bader_charge_e": 0.6}, "over_the_lowest_form_eV": {"r²SCAN": 3.58}}, {"form": "E", "In": {"height_A": -0.18, "neighbours_A": {"N": [2.33, 2.6], "Mo": [2.59, 2.66, 2.72, 2.84, 2.87], "Si": [2.79, 2.82]}, "next_atom_beyond_those_A": 3.09, "Voronoi_volume_A3": 15.8, "from_the_nearest_Mo_site_A": 1.41, "Bader_charge_e": 0.28}, "Mo_atom_farthest_off_a_site": {"height_A": -1.29, "neighbours_A": {"Mo": [2.38, 2.47, 2.62, 2.77, 2.79, 3.03], "Si": [2.55], "In": [2.66]}, "next_atom_beyond_those_A": 3.14, "Voronoi_volume_A3": 15.6, "from_the_nearest_Mo_site_A": 1.48}, "In_to_that_A": 2.66, "host_atoms_well_off_their_sites": 2, "over_the_lowest_form_eV": {"r²SCAN": 4.11}}], "lowest_form_over_the_lowest_state_of_In_here_eV": {"r²SCAN": 0.73, "PBEsol": 0.76, "RPBE": 0.87}, "main_hops": [{"hop": 1, "between_forms": ["C", "E"], "atoms_that_move_A": [["In", 3.47], ["Mo", 3.35], ["Mo", 2.45], ["Mo", 1.41], ["Mo", 1.06]], "In_at_the_top": {"height_A": -0.76, "neighbours_A": {"N": [2.15]}, "next_atom_beyond_those_A": 2.6, "Voronoi_volume_A3": 18.0, "Bader_charge_e": 0.32}, "top_over_its_two_ends_eV": {"r²SCAN": [2.08, 1.09]}, "top_over_the_lowest_form_eV": {"r²SCAN": 5.21}}, {"hop": 2, "between_forms": ["B", "D"], "atoms_that_move_A": [["In", 4.57]], "In_at_the_top": {"height_A": 0.19, "neighbours_A": {"N": [2.0]}, "next_atom_beyond_those_A": 2.46, "Voronoi_volume_A3": 14.8, "Bader_charge_e": 0.41}, "top_over_its_two_ends_eV": {"r²SCAN": [3.84, 1.89]}, "top_over_the_lowest_form_eV": {"r²SCAN": 5.47}}], "lowest_route_along_[-111]": {"hops_in_a_repeat": 6, "repeat_A": {"[-111]": 13.64, "[1-12]": 7.72}, "highest_hop": 2, "migration_barrier_eV": {"r²SCAN": 5.47, "PBEsol": 5.61, "RPBE": 5.13}}, "lowest_route_along_[1-12]": {"hops_in_a_repeat": 5, "repeat_A": {"[-111]": 0.0, "[1-12]": 7.72}, "highest_hop": 1, "migration_barrier_eV": {"r²SCAN": 5.21, "PBEsol": 5.41, "RPBE": 4.82}}}], "result": {"in the perfect crystal": {"carried_in_r²SCAN_by": "In in place of Mo, with one Mo vacancy", "activation_energy_eV": {"r²SCAN": 4.1, "PBEsol": 3.95, "RPBE": 3.67}}, "along [-111]": {"carried_in_r²SCAN_by": "In in place of Mo, with one Mo vacancy", "activation_energy_eV": {"r²SCAN": 4.32, "PBEsol": 4.34, "RPBE": 4.01}}, "along [1-12]": {"carried_in_r²SCAN_by": "In in place of Mo, with one Mo vacancy", "activation_energy_eV": {"r²SCAN": 4.32, "PBEsol": 4.34, "RPBE": 4.01}}, "segregation_energy_eV_negative_if_bound": {"r²SCAN": -1.13, "PBEsol": -1.06, "RPBE": -1.14}, "easiest_top_over_the_lowest_state_in_the_perfect_crystal_eV": {"r²SCAN": 3.19, "PBEsol": 3.28, "RPBE": 2.88}, "easiest_direction_less_the_perfect_crystal_eV": {"r²SCAN": 0.21, "PBEsol": 0.39, "RPBE": 0.35}, "agreement": "The methods agree on the sign. In r²SCAN, PBEsol and RPBE the activation energy is higher along the interface. They span 0.18 eV, or 46% of the largest.", "with_the_segregation_energy_counted": {"about": "That difference plus the segregation energy is the change in the activation energy of the flux of In, while it's dilute and in equilibrium with the perfect crystal. A strongly bound one soon fills its sites, and then gains less.", "easiest_direction_less_the_perfect_crystal_eV": {"r²SCAN": -0.92, "PBEsol": -0.67, "RPBE": -0.79}, "agreement": "The methods agree on the sign. In r²SCAN, PBEsol and RPBE that flux has a lower activation energy along the interface. They span 0.25 eV, or 27% of the largest."}, "log10_rates": {"about": "The common logarithm of (kT/h) exp(−E/kT), per second, with that activation energy as E. The prefactor is assumed, and entropies and correlation are left out, so it may be off by a few powers of ten.", "at_100_C": {"easiest direction": {"r²SCAN": -45.5, "PBEsol": -45.7, "RPBE": -41.3, "spread": 4.4}, "perfect crystal": {"r²SCAN": -42.5, "PBEsol": -40.5, "RPBE": -36.7, "spread": 5.8}}, "at_400_C": {"easiest direction": {"r²SCAN": -19.2, "PBEsol": -19.3, "RPBE": -16.9, "spread": 2.4}, "perfect crystal": {"r²SCAN": -17.5, "PBEsol": -16.4, "RPBE": -14.3, "spread": 3.2}}}}, "structures": {"of": "In in place of Mo, with one Mo vacancy, at the interface, relaxed in r²SCAN", "cell_A": [[0.0, 7.7175, 0.0], [-13.6428, 0.0, 0.0], [-1.589, -1.1952, 25.0863]], "interface_at_z_A": 12.54, "symbols": "Si Si Si N N N N Si Si Si N N N N Si Si Si N N N N Si Si Si N N N N Mo Mo Mo Mo Mo Mo Mo Mo Mo Mo Mo Mo Mo Mo Mo Si Si Si N N N N Si Si Si N N N N Si Si Si N N N N Si Si Si N N N N Si Si Si N N N N Si Si Si N N N N Si Si Si N N N N Si Si Si N N N N Si Si Si N N N N Si Si Si N N N N Si Si Si N N N N Si Si Si N N N N Mo Mo Mo Mo Mo Mo Mo Mo Mo Mo Mo Mo Mo Mo Mo Mo Mo Mo Mo Mo Mo Mo Mo Mo Mo Mo Mo Mo Mo Mo Mo Mo Mo Mo Mo Mo Mo Mo Mo Mo Mo Mo Mo Mo Mo Mo Mo Mo Mo Mo Mo Mo Mo Mo Mo Mo Mo Mo Mo Mo Mo Mo Mo Mo Mo Mo Mo Mo Mo Mo Mo Mo Mo In", "lowest_form_A": [[9.63, -4.1, 22.18], [-1.19, -5.26, 22.12], [12.06, -2.25, 22.22], [11.38, -3.87, 22.22], [2.11, -6.22, 22.03], [4.59, -2.75, 22.1], [0.18, -2.31, 22.12], [2.8, -7.81, 22.19], [5.65, -1.38, 22.23], [5.24, -6.07, 22.21], [4.56, -7.69, 22.33], [8.88, -2.52, 22.06], [11.42, -6.69, 22.07], [7.01, -6.26, 22.09], [4.11, -3.5, 23.59], [1.15, -2.23, 23.54], [1.59, -5.35, 23.43], [2.31, -3.69, 23.6], [11.53, -1.48, 23.74], [9.19, -5.05, 23.57], [-0.11, -5.2, 23.43], [10.86, -7.47, 23.51], [8.02, -6.38, 23.5], [8.47, -1.66, 23.51], [9.13, -7.75, 23.43], [4.64, -5.18, 23.58], [2.15, -8.51, 23.64], [6.74, -1.38, 23.62], [0.75, -1.39, 0.42], [13.55, -6.65, 0.54], [12.49, -4.07, 0.39], [3.42, -1.67, 0.67], [2.6, -6.6, 0.42], [1.51, -4.14, 0.4], [6.21, -1.46, 0.73], [5.22, -6.84, 0.3], [4.5, -4.03, 0.4], [8.9, -1.39, 0.49], [7.96, -6.63, 0.38], [7.21, -4.07, 0.36], [11.67, -1.36, 0.4], [10.69, -6.55, 0.6], [9.84, -3.82, 0.47], [9.62, -4.16, 13.49], [-0.56, -4.32, 13.52], [12.55, -1.59, 13.41], [11.38, -3.97, 13.29], [2.12, -6.31, 13.38], [4.74, -2.79, 13.6], [0.14, -2.73, 13.76], [2.76, -7.98, 13.59], [5.73, -1.38, 13.59], [5.15, -6.14, 13.58], [4.52, -7.78, 13.66], [9.02, -2.51, 13.49], [11.29, -7.02, 13.1], [6.91, -6.37, 13.42], [4.12, -3.66, 14.93], [1.28, -2.53, 15.03], [1.64, -5.49, 14.87], [2.37, -3.88, 14.86], [11.74, -1.28, 14.92], [9.1, -4.93, 14.95], [-0.09, -5.22, 14.95], [10.89, -7.48, 14.77], [8.01, -6.31, 14.82], [8.46, -1.61, 14.86], [9.12, -7.7, 14.69], [4.78, -5.27, 15.02], [2.26, -1.08, 15.03], [6.71, -1.4, 15.02], [9.65, -4.04, 16.35], [12.46, -5.26, 16.3], [12.16, -2.22, 16.34], [11.42, -3.83, 16.26], [2.09, -6.33, 16.35], [4.6, -2.83, 16.4], [0.27, -2.43, 16.45], [2.83, -7.92, 16.43], [5.66, -1.42, 16.42], [5.31, -6.12, 16.42], [4.59, -7.74, 16.41], [8.93, -2.43, 16.34], [11.37, -6.64, 16.26], [7.07, -6.28, 16.33], [4.06, -3.66, 17.83], [1.25, -2.42, 17.87], [1.56, -5.45, 17.77], [2.29, -3.85, 17.81], [11.64, -1.38, 17.79], [9.13, -4.87, 17.8], [-0.21, -5.31, 17.77], [10.88, -7.5, 17.72], [8.07, -6.28, 17.76], [8.4, -1.59, 17.78], [9.12, -7.7, 17.73], [4.82, -5.25, 17.85], [2.32, -1.02, 17.88], [6.64, -1.43, 17.86], [9.64, -4.04, 19.25], [12.44, -5.27, 19.21], [12.1, -2.23, 19.26], [11.4, -3.85, 19.23], [2.06, -6.28, 19.22], [4.57, -2.81, 19.26], [0.23, -2.37, 19.28], [2.83, -7.87, 19.3], [5.63, -1.4, 19.3], [5.31, -6.09, 19.29], [4.59, -7.7, 19.33], [8.88, -2.45, 19.23], [11.38, -6.69, 19.19], [7.07, -6.25, 19.22], [4.05, -3.63, 20.7], [1.22, -2.37, 20.71], [1.55, -5.4, 20.62], [2.27, -3.79, 20.72], [11.58, -1.41, 20.72], [9.13, -4.9, 20.69], [-0.22, -5.27, 20.64], [10.86, -7.53, 20.64], [8.05, -6.29, 20.66], [8.38, -1.61, 20.67], [9.1, -7.71, 20.67], [4.79, -5.24, 20.73], [2.3, -8.68, 20.75], [6.62, -1.41, 20.74], [13.46, -2.75, 2.6], [12.55, -0.18, 2.67], [11.65, -5.27, 2.66], [2.55, -2.81, 2.68], [1.64, -0.21, 2.64], [0.72, -5.33, 2.7], [5.31, -2.8, 2.75], [4.38, -0.17, 2.68], [3.47, -5.36, 2.58], [8.03, -2.75, 2.73], [7.13, -7.83, 2.72], [6.22, -5.32, 2.6], [10.74, -2.71, 2.68], [9.82, -0.16, 2.68], [8.92, -5.28, 2.68], [12.54, -4.03, 4.92], [11.64, -1.46, 4.91], [10.73, -6.61, 4.91], [1.62, -4.06, 4.89], [0.71, -1.48, 4.9], [-0.2, -6.61, 4.89], [4.36, -4.06, 4.89], [3.43, -1.47, 4.91], [2.54, -6.63, 4.9], [7.1, -4.05, 4.91], [6.18, -1.47, 4.93], [5.26, -6.61, 4.88], [9.83, -4.03, 4.92], [8.9, -1.47, 4.92], [8.01, -6.6, 4.89], [11.62, -5.3, 7.15], [10.71, -2.73, 7.16], [9.82, -7.89, 7.15], [0.7, -5.33, 7.12], [-0.22, -2.75, 7.15], [12.52, -7.89, 7.14], [3.44, -5.35, 7.11], [2.52, -2.77, 7.11], [1.59, -7.91, 7.13], [6.17, -5.32, 7.13], [5.25, -2.77, 7.11], [4.34, -7.92, 7.12], [8.9, -5.32, 7.13], [8.0, -2.75, 7.15], [7.07, -7.9, 7.14], [10.67, -6.63, 9.37], [9.8, -4.03, 9.41], [8.83, -1.47, 9.42], [-0.26, -6.59, 9.34], [12.51, -4.03, 9.41], [11.59, -1.48, 9.44], [2.52, -6.62, 9.32], [1.57, -4.09, 9.32], [0.7, -1.5, 9.37], [5.25, -6.62, 9.34], [4.31, -4.05, 9.34], [3.42, -1.49, 9.32], [7.96, -6.67, 9.32], [7.05, -4.02, 9.32], [6.14, -1.5, 9.35], [9.81, -7.79, 11.79], [8.81, -5.31, 11.42], [7.94, -2.64, 11.64], [12.53, -7.85, 11.52], [11.52, -5.41, 11.69], [10.69, -2.68, 11.6], [1.52, -7.76, 11.5], [0.68, -5.39, 11.52], [4.39, -7.92, 11.42], [3.42, -5.43, 11.57], [7.1, -7.82, 11.61], [6.16, -5.28, 11.48], [5.21, -2.91, 11.61], [2.18, -2.78, 11.72]], "top_of_the_easiest_route_A": [[9.63, -4.1, 22.18], [-1.19, -5.26, 22.12], [12.06, -2.25, 22.22], [11.38, -3.87, 22.22], [2.11, -6.22, 22.03], [4.59, -2.75, 22.1], [0.18, -2.31, 22.12], [2.8, -7.81, 22.19], [5.65, -1.38, 22.23], [5.24, -6.07, 22.21], [4.56, -7.69, 22.33], [8.88, -2.52, 22.06], [11.42, -6.69, 22.07], [7.01, -6.26, 22.09], [4.11, -3.5, 23.59], [1.15, -2.23, 23.54], [1.59, -5.35, 23.43], [2.31, -3.69, 23.6], [11.53, -1.48, 23.74], [9.19, -5.05, 23.57], [-0.11, -5.2, 23.43], [10.86, -7.47, 23.51], [8.02, -6.38, 23.5], [8.47, -1.66, 23.51], [9.13, -7.75, 23.43], [4.64, -5.18, 23.58], [2.15, -8.51, 23.64], [6.74, -1.38, 23.62], [0.75, -1.39, 0.42], [13.55, -6.65, 0.54], [12.49, -4.07, 0.39], [3.42, -1.67, 0.67], [2.6, -6.6, 0.42], [1.51, -4.14, 0.4], [6.21, -1.46, 0.73], [5.22, -6.84, 0.3], [4.5, -4.03, 0.4], [8.9, -1.39, 0.49], [7.96, -6.63, 0.38], [7.21, -4.07, 0.36], [11.67, -1.36, 0.4], [10.69, -6.55, 0.6], [9.84, -3.82, 0.47], [9.5, -4.17, 13.46], [-0.69, -4.35, 13.6], [12.28, -1.61, 13.47], [11.26, -4.03, 13.36], [2.1, -6.38, 13.3], [4.41, -2.79, 13.5], [-0.03, -2.71, 13.79], [2.78, -8.15, 13.54], [5.58, -1.51, 13.61], [5.01, -6.15, 13.63], [4.5, -7.84, 13.62], [8.93, -2.49, 13.44], [11.3, -7.03, 13.14], [6.73, -6.38, 13.58], [3.97, -3.68, 14.91], [1.18, -2.53, 15.02], [1.58, -5.55, 14.82], [2.23, -3.91, 14.84], [11.59, -1.28, 15.0], [8.98, -4.93, 14.94], [-0.16, -5.28, 14.96], [10.78, -7.46, 14.8], [7.89, -6.32, 14.84], [8.38, -1.62, 14.84], [9.02, -7.69, 14.71], [4.63, -5.28, 15.06], [2.2, -1.1, 15.03], [6.61, -1.52, 14.99], [9.58, -4.05, 16.33], [12.4, -5.27, 16.32], [12.07, -2.24, 16.38], [11.35, -3.85, 16.27], [2.02, -6.35, 16.32], [4.5, -2.84, 16.37], [0.19, -2.43, 16.45], [2.77, -7.94, 16.42], [5.59, -1.45, 16.41], [5.24, -6.13, 16.44], [4.53, -7.75, 16.4], [8.87, -2.43, 16.32], [11.29, -6.64, 16.28], [6.99, -6.29, 16.37], [4.0, -3.67, 17.82], [1.2, -2.43, 17.86], [1.51, -5.47, 17.75], [2.24, -3.86, 17.79], [11.58, -1.39, 17.82], [9.08, -4.88, 17.79], [-0.26, -5.32, 17.77], [10.82, -7.51, 17.74], [8.02, -6.28, 17.78], [8.36, -1.6, 17.77], [9.06, -7.71, 17.74], [4.76, -5.26, 17.86], [2.26, -1.03, 17.87], [6.59, -1.46, 17.84], [9.6, -4.05, 19.24], [12.41, -5.28, 19.22], [12.07, -2.24, 19.28], [11.36, -3.85, 19.24], [2.03, -6.29, 19.2], [4.53, -2.82, 19.25], [0.2, -2.38, 19.29], [2.8, -7.88, 19.29], [5.6, -1.41, 19.29], [5.28, -6.09, 19.3], [4.56, -7.7, 19.32], [8.84, -2.46, 19.22], [11.35, -6.69, 19.2], [7.04, -6.26, 19.24], [4.03, -3.63, 20.71], [1.21, -2.37, 20.71], [1.54, -5.4, 20.62], [2.26, -3.79, 20.71], [11.57, -1.41, 20.73], [9.12, -4.9, 20.69], [-0.23, -5.27, 20.64], [10.84, -7.53, 20.65], [8.04, -6.29, 20.67], [8.36, -1.62, 20.67], [9.08, -7.72, 20.68], [4.78, -5.24, 20.73], [2.28, -8.68, 20.75], [6.6, -1.41, 20.73], [13.47, -2.74, 2.6], [12.58, -0.18, 2.67], [11.67, -5.27, 2.66], [2.56, -2.8, 2.69], [1.66, -0.2, 2.64], [0.74, -5.32, 2.7], [5.34, -2.79, 2.74], [4.4, -0.17, 2.68], [3.49, -5.36, 2.58], [8.05, -2.75, 2.73], [7.14, -7.82, 2.72], [6.24, -5.31, 2.6], [10.76, -2.71, 2.68], [9.84, -0.16, 2.68], [8.94, -5.28, 2.68], [12.59, -4.01, 4.9], [11.68, -1.45, 4.92], [10.77, -6.59, 4.91], [1.66, -4.05, 4.89], [0.76, -1.46, 4.89], [-0.15, -6.6, 4.89], [4.39, -4.04, 4.89], [3.47, -1.46, 4.9], [2.58, -6.61, 4.9], [7.14, -4.04, 4.91], [6.22, -1.45, 4.92], [5.3, -6.6, 4.89], [9.87, -4.01, 4.9], [8.94, -1.45, 4.91], [8.04, -6.59, 4.89], [11.68, -5.3, 7.13], [10.77, -2.72, 7.15], [9.85, -7.87, 7.16], [0.78, -5.3, 7.14], [-0.14, -2.74, 7.16], [12.6, -7.88, 7.13], [3.48, -5.3, 7.1], [2.58, -2.73, 7.14], [1.67, -7.88, 7.13], [6.23, -5.29, 7.09], [5.29, -2.73, 7.1], [4.39, -7.87, 7.1], [8.96, -5.33, 7.13], [8.06, -2.74, 7.13], [7.13, -7.89, 7.14], [10.79, -6.63, 9.34], [9.9, -4.0, 9.35], [8.92, -1.45, 9.45], [-0.17, -6.53, 9.37], [12.6, -4.0, 9.38], [11.66, -1.43, 9.4], [2.6, -6.6, 9.38], [1.72, -4.04, 9.39], [0.78, -1.45, 9.35], [5.27, -6.58, 9.27], [4.42, -4.03, 9.32], [3.5, -1.46, 9.43], [7.95, -6.66, 9.38], [7.13, -4.01, 9.25], [6.22, -1.47, 9.31], [9.9, -7.74, 11.72], [9.1, -5.28, 11.29], [7.94, -2.72, 11.58], [12.6, -7.87, 11.55], [11.62, -5.4, 11.71], [10.8, -2.68, 11.64], [1.59, -7.81, 11.5], [0.78, -5.32, 11.59], [0.06, -2.74, 11.5], [5.47, -7.83, 11.51], [3.51, -5.41, 11.57], [2.7, -2.64, 11.64], [5.3, -2.78, 11.48], [6.43, -5.22, 11.65]]}, "notes_on_the_results": {"doubts": ["For In as an interstitial, or on a site beside an interstitial Mo atom, at the interface: its highest hop along [1-12] moves 5 atoms at once, by 11.7 Å in all, in a cell only 7.7 Å wide, so its barrier may depend on that width."]}, "run_times": ["search for forms and paths on the learned potential PET-MAD, 24 runs (127 to 203 atoms): 2 to 3,668 s each on 8 vCPUs (AMD EPYC, Intel Xeon).", "search for forms and paths on the learned potential PET-MAD, 2 runs (201 to 203 atoms): 10,645 to 12,488 s each on 16 vCPUs (AMD EPYC, Intel Xeon).", "force constants on the learned potential PET-MAD, from which DFT's optimiser starts, 19 runs (201 to 203 atoms): 55 to 602 s each on 8 vCPUs (AMD EPYC, Intel Xeon).", "r²SCAN relaxations of forms, paths and saddles in the DFT code, 22 runs (201 to 203 atoms): 21 to 329 s each on one H100.", "r²SCAN single point, with a search for lower electronic states, in the DFT code, 20 runs (127 to 203 atoms): 35 to 69 s each on one H100.", "PBEsol stresses of the perfect crystal, for its lattice, in the DFT code (1 atoms): 5 s on 16 vCPUs (AMD EPYC).", "PBEsol single point, with a search for lower electronic states, in the DFT code, 9 runs (127 to 203 atoms): 25 to 34 s each on one H100.", "RPBE stresses of the perfect crystal, for its lattice, in the DFT code (1 atoms): 4 s on 16 vCPUs (AMD EPYC).", "RPBE single point, with a search for lower electronic states, in the DFT code, 9 runs (127 to 203 atoms): 21 to 44 s each on one H100.", "r²SCAN single point, with a search for lower electronic states, in the DFT code (202 atoms): 45 s on one H200.", "PBEsol single point, with a search for lower electronic states, in the DFT code (202 atoms): 24 s on one H200.", "RPBE single point, with a search for lower electronic states, in the DFT code (202 atoms): 27 s on one H200.", "r²SCAN relaxations of forms, paths and saddles in the DFT code, 5 runs (127 to 128 atoms): 420 to 1,410 s each on 8 vCPUs (AMD EPYC 9755).", "r²SCAN single point, with a search for lower electronic states, in the DFT code (128 atoms): 387 s on 16 vCPUs (AMD EPYC).", "PBEsol single point, with a search for lower electronic states, in the DFT code (128 atoms): 217 s on 16 vCPUs (AMD EPYC).", "RPBE single point, with a search for lower electronic states, in the DFT code (128 atoms): 160 s on 16 vCPUs (AMD EPYC)."]}